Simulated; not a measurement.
{"formula": "Cs2RbAgCl4", "space_group": "Cmcm", "property": "electric field gradients and quadrupole couplings", "method": {"name": "r²SCAN+rVV10", "program": "dft", "known_error": "In our tests on 74 crystals, 83 quadrupole couplings of various elements lay typically 10% from the measured ones, and within 25% four times in five, though small ones can be far off."}, "notes": ["The gradients are for atoms at rest. Vzz is the tensor's principal value of largest size. A coupling is the size of eQVzz/h, for the isotope's tabulated quadrupole moment Q (Stone, IAEA, INDC(NDS)-0833, 2021). A site's number counts its element's sites in the structure's order.", "The remaining notes are on the crystal's structure and ground state.", "r²SCAN+rVV10 puts Cu's and Ag's filled d levels too high, so such a compound's gap is typically 1 to 2 eV too narrow, and can close."], "values": {"sites": {"Cs": {"Vzz_1e21_V_per_m2": -7.16, "asymmetry": 0.7, "isotope": "133Cs", "quadrupole_coupling_size_MHz": 0.594, "highest_NQR_line_MHz": 0.121}, "Rb": {"Vzz_1e21_V_per_m2": -2.15, "asymmetry": 0.32, "isotope": "87Rb", "quadrupole_coupling_size_MHz": 6.95, "highest_NQR_line_MHz": 3.53}, "Ag": {"Vzz_1e21_V_per_m2": -1.27, "asymmetry": 0.43}, "Cl1": {"Vzz_1e21_V_per_m2": 1.52, "asymmetry": 0.77, "Vzz_axis": "at 76° to its shortest bond (to Cs)", "isotope": "35Cl", "quadrupole_coupling_size_MHz": 3.0, "highest_NQR_line_MHz": 1.64}, "Cl2": {"Vzz_1e21_V_per_m2": 8.57, "asymmetry": 0.63, "Vzz_axis": "along a", "isotope": "35Cl", "quadrupole_coupling_size_MHz": 16.9, "highest_NQR_line_MHz": 9.02}, "Cl3": {"Vzz_1e21_V_per_m2": 5.92, "asymmetry": 0.05, "Vzz_axis": "towards a neighbouring Ag", "isotope": "35Cl", "quadrupole_coupling_size_MHz": 11.7, "highest_NQR_line_MHz": 5.85}}}, "structure": {"cell": {"a": 4.551, "b": 14.707, "c": 16.972}, "sites": [["Cs", "8f", 0, 0.3545, 0.0563], ["Rb", "4c", 0, 0.0984, 0.25], ["Ag", "4c", 0, 0.828, 0.25], ["Cl", "4a", 0, 0, 0], ["Cl", "4c", 0, 0.4211, 0.25], ["Cl", "8f", 0, 0.2932, 0.6398]], "relaxed_in": "r²SCAN+rVV10", "starting_structure": "a calculated one from the Alexandria database"}, "ground_state": {"method": "r²SCAN+rVV10", "program": "dft", "energy_above_hull_meV_per_atom": 75, "magnetic_order": "none"}, "notes_on_the_results": {"notes": ["By Löwdin's projections, Cl1's p orbital along the axis of Vzz holds 1.87 electrons, and the two across it 1.82 each on average; Cl2's p orbital along the axis of Vzz holds 1.81 electrons, and the two across it 1.89 each on average; Cl3's p orbital along the axis of Vzz holds 1.82 electrons, and the two across it 1.89 each on average. These counts move charge from anions to cations, so they compare only between sites with like neighbours, and to about 0.03 electron. In our tests an imbalance of under 0.2 electron followed the gradient poorly."]}, "run_times": {"this_property": ["r²SCAN+rVV10 single point with electric field gradients (16 atoms, 80 k-points): 16 s on 16 vCPUs (Intel Xeon).", "r²SCAN+rVV10 single point (16 atoms, 80 k-points): 21 s on 16 vCPUs (Intel Xeon).", "Together these used 9.9 vCPU-minutes."]}}